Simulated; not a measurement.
{"material": "amorphous SiO₂/largely crystalline HfO₂ with an oxide layer of 75% In and 25% Lu", "family": "dipole layers between amorphous silica and largely crystalline hafnia", "design": {"dopant": "In", "codopant": "Lu", "share": 25}, "added_cations_1e14_per_cm2": {"In": 5.44, "Lu": 1.81}, "method": "Learned potentials made this structure. NEP89 quenched the two films, and PET-MAD relaxed them, and then, with every mass set to 25 u, melted the middle of the stack at 5000 K, held it at 3200 K for 4.5 ps, cooled it to 1400 K in 9 ps and then to 100 K, and relaxed it. r²SCAN at 500 eV (PAW, Γ point, dipole correction) then relaxed it for up to 12 steps, towards 0.12 eV/Å. Atoms tagged 0 stayed where the potentials put them, and those tagged 2 moved as one body. The undoped stacks' and crystalline oxides' values were calculated beforehand in the DFT code, with the same PAW files. A threshold shift is the vacuum step of a blank, which is the same stack with a layer of HfO₂, less this stack's.", "check_against_measurements": "This method missed its check: for six elements, differences between mean shifts were 0.32 V off, where 0.25 was allowed and predicting no change gives 0.44. That supports a large change's direction, and not its size. The other quantities are unchecked. No measured shift was compared for In. No measured shift was compared for Lu.", "limits": "There is no silicon channel, gate metal or fixed charge, and the layer was put at the interface by hand. The potentials have no explicit long-range electrostatics. PET-MAD's energies favour large dipoles more than r²SCAN's do, so it probably exaggerates differences between layers. The slab's free faces can set its gap. The melt's height is fixed by an assumed volume for each oxide, which the added thickness mostly repeats.", "note": "This is one small glass. Its step scatters from glass to glass by 0.6 to 1.2 V, depending on the layer, so only the mean of many is a prediction. A state's shares are as the DFT code divides it among the atoms, and another division would give other shares.", "zero_of_the_shifts": "The blank only adds HfO₂ to HfO₂, which should shift nothing, yet its vacuum step lies 0.26 ± 0.05 V from that of the stack with no layer, for an unknown cause. So the zero of these shifts is unsure by about that much, and those from the blank were mostly more negative than the measured ones. This layer's mean shift is negative from the blank and positive from the stack with no layer, so the calculation doesn't show which way it moves a threshold.", "threshold_shift_of_all_cells_V": {"mean": -0.205, "standard_error": 0.072, "cells": 127, "mean_from_the_stack_with_no_layer": 0.057}, "r2SCAN": {"vacuum_step_hafnia_less_silica_eV": -0.376, "slab_gap_eV": 2.922, "highest_filled_state_shares": {"Si": 0.0, "O": 0.95, "Hf": 0.04, "In": 0.0, "Lu": 0.0}, "lowest_empty_state_shares": {"Si": 0.03, "O": 0.55, "Hf": 0.06, "In": 0.34, "Lu": 0.02}, "threshold_shift_V": -1.042, "largest_force_left_eV_per_angstrom": 0.089, "dopants": {"In": {"effective_coordination_number": 5.1, "oxygen_bond_angstrom": 2.137, "share_of_its_oxygens_on_Si": 0.31, "share_of_its_oxygens_on_Hf": 0.81}, "Lu": {"effective_coordination_number": 5.16, "oxygen_bond_angstrom": 2.186, "share_of_its_oxygens_on_Si": 0.55, "share_of_its_oxygens_on_Hf": 0.64}}, "Si_O_Si_bridges": 42, "oxygens_on_one_Si": 12, "O_O_bonds": 0}, "structure_from_the_learned_potentials": {"cell_angstrom": [10.5, 10.5, 29.0], "elements": "Si O O Si Si Si Si O O Si Si O Si O O O O O O Si O O Si O O O O Si O Si O Si O O O O O O Si O O O Si O Si O Si Si O Si O Si Si O O Si O O O O O O O Si O Si O O O O O O O O O Hf Hf Hf O O O Hf O Hf O Hf O Hf Hf Hf O O O Hf O O Hf Hf O O Hf Hf O O O Hf O O Hf O O Hf O O O O O Hf Hf O O Hf O O Hf O O Hf Hf O O O O O O O O O O O Hf O O O O O In O O Lu In O O Lu O O O In O In O O In In", "tags": "00011000001101010111011001100101111101110100111110001101111001001010101012121222221222212211211211212121112211121121212211221222211121121121112211111111111111111111", "positions_angstrom": [[0.76, 0.581, 5.912], [4.452, 4.374, 8.078], [8.65, 3.185, 6.801], [3.072, 1.825, 13.752], [9.428, 4.755, 10.592], [4.683, 7.5, 6.611], [5.706, 1.906, 6.004], [0.191, 9.733, 6.618], [2.17, 0.05, 5.259], [8.631, 1.666, 6.212], [7.894, 6.097, 12.669], [7.264, 4.606, 13.02], [9.533, 9.768, 7.761], [0.265, 8.556, 15.252], [4.379, 6.017, 5.998], [0.322, 5.259, 11.196], [1.183, 1.844, 6.837], [1.478, 0.304, 10.876], [8.791, 3.403, 11.258], [8.696, 0.683, 13.658], [5.341, 3.475, 5.739], [5.482, 9.744, 9.051], [7.49, 3.175, 12.2], [3.704, 10.429, 7.514], [3.813, 7.754, 7.967], [4.389, 7.699, 10.482], [8.359, 5.963, 11.089], [9.352, 4.511, 7.404], [2.787, 3.875, 6.101], [3.258, 4.305, 9.217], [4.206, 8.718, 5.621], [4.73, 6.089, 16.083], [10.247, 9.705, 9.242], [4.287, 4.592, 15.539], [9.107, 0.825, 15.212], [8.046, 9.717, 13.375], [7.197, 1.58, 5.461], [6.907, 7.319, 13.096], [4.63, 2.44, 11.103], [6.799, 2.817, 15.576], [8.646, 0.603, 7.454], [3.968, 6.954, 14.903], [1.56, 3.396, 7.048], [2.054, 3.38, 8.593], [5.162, 8.139, 9.125], [2.603, 6.636, 12.048], [2.903, 7.043, 10.498], [0.946, 0.108, 12.425], [1.817, 8.151, 9.945], [7.62, 7.162, 7.76], [9.89, 1.242, 5.218], [4.726, 0.668, 8.544], [7.168, 8.574, 14.163], [3.958, 1.54, 15.103], [8.622, 8.436, 7.757], [0.879, 9.38, 10.329], [6.624, 7.276, 9.139], [4.316, 1.415, 9.884], [9.245, 6.443, 13.556], [9.582, 4.357, 9.001], [0.354, 4.46, 6.769], [2.095, 0.498, 13.468], [4.675, 0.869, 5.284], [4.265, 4.461, 6.453], [0.488, 8.975, 11.975], [3.661, 10.243, 5.889], [3.804, 3.778, 10.661], [8.454, 5.859, 7.176], [2.728, 5.786, 9.517], [5.608, 1.663, 7.621], [7.748, 1.884, 13.126], [6.298, 7.531, 6.873], [2.508, 8.106, 19.494], [6.489, 1.539, 23.779], [6.173, 3.986, 17.696], [5.051, 1.538, 22.254], [9.853, 6.812, 15.695], [10.306, 5.034, 22.249], [6.163, 10.287, 21.967], [8.934, 5.032, 23.718], [3.637, 6.794, 21.774], [10.301, 1.538, 22.251], [8.994, 9.851, 17.336], [5.048, 8.54, 22.259], [3.635, 10.291, 21.771], [7.636, 10.287, 23.351], [8.895, 3.278, 21.766], [0.972, 6.806, 19.304], [7.639, 6.786, 23.352], [7.639, 3.283, 23.349], [8.724, 6.445, 17.684], [10.285, 8.347, 20.128], [3.678, 8.543, 23.731], [7.22, 7.9, 17.378], [6.302, 6.651, 18.852], [8.889, 6.788, 21.767], [0.43, 10.257, 16.434], [5.731, 10.311, 19.216], [1.237, 8.538, 23.779], [0.947, 3.552, 18.502], [2.386, 6.788, 23.356], [5.925, 3.436, 19.542], [6.172, 3.286, 21.958], [2.428, 9.558, 16.279], [5.305, 1.608, 20.181], [2.606, 3.422, 19.632], [0.922, 3.286, 21.958], [6.494, 5.034, 23.779], [2.355, 10.249, 19.727], [10.071, 0.812, 12.784], [7.561, 0.735, 19.028], [2.388, 3.286, 23.353], [5.682, 9.049, 17.566], [0.742, 10.229, 18.467], [0.915, 6.788, 21.965], [5.031, 8.606, 20.194], [0.913, 10.289, 21.965], [8.134, 6.458, 19.764], [2.384, 10.289, 23.355], [8.93, 8.538, 23.722], [5.718, 1.062, 17.22], [4.232, 6.838, 19.469], [3.679, 1.538, 23.728], [3.644, 3.284, 21.77], [4.977, 2.824, 16.449], [6.164, 6.789, 21.968], [1.242, 5.035, 23.779], [10.3, 8.539, 22.251], [5.055, 5.035, 22.255], [6.33, 6.261, 16.172], [7.664, 4.459, 19.808], [8.89, 2.889, 17.543], [8.885, 10.289, 21.765], [10.085, 5.389, 20.071], [2.456, 5.529, 19.673], [6.49, 8.537, 23.782], [9.959, 1.42, 20.173], [3.969, 3.094, 18.28], [1.237, 1.541, 23.78], [3.801, 0.014, 18.523], [9.277, 10.119, 19.404], [4.864, 4.95, 20.193], [3.683, 5.037, 23.724], [8.929, 1.533, 23.724], [1.279, 6.214, 14.52], [5.875, 9.232, 14.812], [9.508, 3.319, 19.535], [2.179, 1.619, 20.234], [9.671, 4.758, 15.681], [4.458, 10.108, 16.166], [0.526, 6.798, 12.554], [2.385, 3.267, 13.774], [3.913, 6.595, 17.412], [3.015, 5.254, 13.758], [0.796, 6.812, 17.294], [8.1, 7.957, 15.43], [4.11, 1.812, 12.478], [7.744, 4.479, 16.472], [6.184, 2.854, 11.277], [2.244, 7.58, 15.975], [1.122, 1.538, 16.036], [7.815, 8.541, 19.32], [0.268, 3.233, 16.562], [7.792, 1.202, 16.838]]}, "structure_after_r2SCAN": {"cell_angstrom": [10.5, 10.5, 29.0], "elements": "Si O O Si Si Si Si O O Si Si O Si O O O O O O Si O O Si O O O O Si O Si O Si O O O O O O Si O O O Si O Si O Si Si O Si O Si Si O O Si O O O O O O O Si O Si O O O O O O O O O Hf Hf Hf O O O Hf O Hf O Hf O Hf Hf Hf O O O Hf O O Hf Hf O O Hf Hf O O O Hf O O Hf O O Hf O O O O O Hf Hf O O Hf O O Hf O O Hf Hf O O O O O O O O O O O Hf O O O O O In O O Lu In O O Lu O O O In O In O O In In", "tags": "00011000001101010111011001100101111101110100111110001101111001001010101012121222221222212211211211212121112211121121212211221222211121121121112211111111111111111111", "positions_angstrom": [[0.76, 0.581, 5.912], [4.452, 4.374, 8.078], [8.65, 3.185, 6.801], [2.866, 1.717, 13.61], [9.376, 4.693, 10.584], [4.683, 7.5, 6.611], [5.706, 1.906, 6.004], [0.191, 9.733, 6.618], [2.17, 0.05, 5.259], [8.631, 1.666, 6.212], [7.728, 6.006, 12.512], [7.13, 4.513, 12.904], [9.533, 9.768, 7.761], [0.015, 8.351, 14.948], [4.379, 6.017, 5.998], [0.234, 5.222, 11.238], [1.183, 1.844, 6.837], [1.394, 0.318, 10.802], [8.729, 3.323, 11.202], [8.505, 0.526, 13.48], [5.341, 3.475, 5.739], [5.468, 9.754, 9.074], [7.398, 3.09, 12.099], [3.704, 10.429, 7.514], [3.813, 7.754, 7.967], [4.362, 7.684, 10.47], [8.235, 5.858, 10.954], [9.352, 4.511, 7.404], [2.787, 3.875, 6.101], [3.239, 4.328, 9.204], [4.206, 8.718, 5.621], [4.504, 5.916, 15.83], [10.204, 9.714, 9.223], [4.071, 4.416, 15.278], [8.858, 0.594, 15.049], [7.862, 9.576, 13.129], [7.197, 1.58, 5.461], [6.7, 7.211, 12.859], [4.538, 2.429, 11.056], [6.521, 2.633, 15.348], [8.646, 0.603, 7.454], [3.759, 6.796, 14.662], [1.56, 3.396, 7.048], [2.054, 3.38, 8.593], [5.154, 8.141, 9.132], [2.455, 6.687, 11.962], [2.855, 7.074, 10.446], [0.798, 0.056, 12.316], [1.842, 8.207, 9.813], [7.62, 7.162, 7.76], [9.89, 1.242, 5.218], [4.726, 0.668, 8.544], [6.946, 8.462, 13.931], [3.692, 1.394, 14.961], [8.622, 8.436, 7.757], [0.87, 9.379, 10.247], [6.618, 7.289, 9.135], [4.202, 1.435, 9.824], [9.054, 6.364, 13.399], [9.582, 4.357, 9.001], [0.354, 4.46, 6.769], [1.968, 0.354, 13.346], [4.675, 0.869, 5.284], [4.265, 4.461, 6.453], [0.409, 8.939, 11.84], [3.661, 10.243, 5.889], [3.742, 3.808, 10.669], [8.454, 5.859, 7.176], [2.693, 5.808, 9.464], [5.608, 1.663, 7.621], [7.6, 1.764, 12.979], [6.298, 7.531, 6.873], [2.185, 7.883, 19.24], [6.133, 1.31, 23.526], [5.909, 3.8, 17.484], [4.695, 1.309, 22.0], [9.577, 6.646, 15.526], [9.951, 4.804, 21.996], [5.808, 10.058, 21.713], [8.578, 4.803, 23.464], [3.282, 6.564, 21.521], [9.945, 1.308, 21.997], [8.666, 9.552, 17.112], [4.693, 8.31, 22.006], [3.28, 10.062, 21.518], [7.281, 10.057, 23.098], [8.54, 3.049, 21.513], [0.664, 6.584, 19.094], [7.283, 6.557, 23.098], [7.284, 3.054, 23.096], [8.446, 6.308, 17.478], [9.899, 8.083, 19.869], [3.322, 8.314, 23.478], [6.968, 7.779, 17.148], [5.995, 6.466, 18.614], [8.533, 6.559, 21.514], [0.147, 10.024, 16.213], [5.445, 10.088, 18.98], [0.881, 8.309, 23.525], [0.655, 3.338, 18.23], [2.031, 6.559, 23.103], [5.64, 3.216, 19.32], [5.816, 3.057, 21.705], [2.139, 9.344, 16.04], [4.989, 1.376, 19.935], [2.294, 3.199, 19.37], [0.567, 3.056, 21.705], [6.139, 4.805, 23.526], [2.079, 10.032, 19.479], [9.91, 0.716, 12.668], [7.268, 0.549, 18.768], [2.032, 3.057, 23.099], [5.372, 8.835, 17.304], [0.424, 9.989, 18.244], [0.56, 6.559, 21.712], [4.68, 8.398, 19.944], [0.558, 10.06, 21.712], [7.812, 6.277, 19.523], [2.028, 10.06, 23.102], [8.574, 8.309, 23.468], [5.426, 0.872, 17.001], [3.938, 6.616, 19.219], [3.324, 1.309, 23.474], [3.289, 3.055, 21.517], [4.712, 2.662, 16.254], [5.808, 6.56, 21.715], [0.887, 4.806, 23.525], [9.945, 8.31, 21.998], [4.7, 4.806, 22.001], [6.097, 6.089, 15.946], [7.354, 4.275, 19.575], [8.61, 2.702, 17.276], [8.53, 10.06, 21.511], [9.772, 5.156, 19.828], [2.148, 5.304, 19.415], [6.134, 8.308, 23.528], [9.628, 1.211, 19.916], [3.694, 2.9, 18.05], [0.881, 1.312, 23.527], [3.508, -0.21, 18.265], [8.965, 9.905, 19.176], [4.557, 4.724, 19.942], [3.327, 4.808, 23.47], [8.574, 1.304, 23.471], [1.079, 5.99, 14.381], [5.652, 9.15, 14.54], [9.205, 3.115, 19.272], [1.852, 1.399, 19.97], [9.391, 4.602, 15.459], [4.176, 9.93, 15.922], [0.38, 6.84, 12.537], [2.084, 3.102, 13.61], [3.633, 6.37, 17.153], [2.786, 5.08, 13.523], [0.515, 6.659, 17.083], [7.831, 7.816, 15.2], [3.987, 1.797, 12.41], [7.459, 4.301, 16.229], [6.1, 2.795, 11.157], [2.028, 7.35, 15.806], [0.822, 1.305, 15.837], [7.428, 8.398, 19.133], [-0.019, 3.035, 16.285], [7.493, 1.01, 16.612]]}, "run_times": ["melt and quench of 2 cells with the learned potential PET-MAD, 64 runs (164 atoms): 2,206 to 5,253 s each on 4 vCPUs (AMD EPYC, Intel Xeon).", "r²SCAN relaxation, 128 runs (164 atoms): 121 to 874 s each on 16 vCPUs (AMD EPYC, Intel Xeon).", "HSE06 single point, 4 runs (164 atoms): 380 to 559 s each on 16 vCPUs (AMD EPYC)."]}